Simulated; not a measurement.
{"formula": "Ti3CoTe", "space_group": "P2_1/m", "property": "plasma frequency and Fermi velocity", "method": {"name": "r²SCAN", "program": "The DFT code and BoltzTraP2 26.3.1", "known_error": "In our tests on 28 metals, its plasma frequencies missed the measured ones by 13% in the median and were mostly too high, most of all in the magnets Fe and FeSn, at 1.7 and 2.6 times the measured."}, "notes": ["BoltzTraP2 interpolated the bands from 871 irreducible k-points. The sums over the Fermi surface are at 300 K, without spin–orbit coupling. The plasma frequency is Drude's, unscreened. All electrons are taken to have one mean free path λ, which isn't calculated. Correlations that make electrons heavier are left out.", "These are the figures of the magnetic order that is given, and can change much with that order."], "caution": "The crystal's structure or ground state is in some doubt; see the notes after the results.", "structure": {"cell": {"a": 7.041, "b": 3.753, "c": 7.136, "beta": 114.65}, "sites": [["Ti", "2e", 0.0241, 0.25, 0.2113], ["Ti", "2e", 0.3254, 0.25, 0.9145], ["Ti", "2e", 0.6877, 0.25, 0.408], ["Co", "2e", 0.0843, 0.25, 0.5948], ["Te", "2e", 0.6719, 0.25, 0.7993]], "relaxed_in": "r²SCAN", "starting_structure": "a calculated one from the Alexandria database"}, "values": {"plasma_frequency_eV": 2.01, "rms_fermi_velocity_1e5_m_per_s": 2.16, "resistivity_times_mean_free_path_1e-16_ohm_m2": 27.9, "lowest_plasma_frequency_eV": 1.52, "highest_plasma_frequency_eV": 2.45, "resistivity_times_mean_free_path_along_best_axis_1e-16_ohm_m2": 19.7, "resistivity_times_mean_free_path_along_worst_axis_1e-16_ohm_m2": 46.6, "spin_polarisation_of_current_percent": -24}, "ground_state": {"method": "r²SCAN", "program": "dft", "energy_above_hull_meV_per_atom": 125, "magnetic_order": "ferromagnetic", "kind_of_order_is_decided_in_this_method": false}, "notes_on_the_results": {"notes": ["The plasma frequency is 2.45 eV along b, 1.97 at 2° from c and 1.52 at 2° from the normal to the bc plane, with a root mean square of 2.01.", "The resistivity times λ is 19.7 × 10⁻¹⁶ Ω m² along b, 28.3 at 3° from c and 46.6 at 3° from the normal to the bc plane, with a harmonic mean of 27.9.", "The mean plasma frequency is 1.24 eV for the majority spin and 1.59 eV for the minority spin, which add in squares. In these sums the two spins have 0.24 and 0.33 states per eV and atom, with root-mean-square velocities of 2.06 and 2.24 × 10⁵ m/s. With one relaxation time, the current's spin polarisation is 24%, in favour of the minority spin.", "The remaining notes are on the crystal's structure and ground state.", "The magnetic order is undecided, since the lowest states are too close to rank with confidence. DFT often gives a metal weak moments that the real one lacks, so this one's may not be real."]}, "run_times": {"this_property": ["r²SCAN single point with band energies, 6 runs (10 atoms, 560 k-points, spin-polarised): from 25 s (bands at 326 k-points) to 59 s (bands at 435 k-points) on 16 vCPUs (AMD EPYC), summing to 4.2 min.", "BoltzTraP2, band interpolation and Boltzmann transport, 3 runs (10 atoms): from 7 s (13 bands, 125 irreducible k-points) to 9 s (14 bands, 326 irreducible k-points) on 4 vCPUs (Intel Xeon), summing to 24 s.", "Together these used 69 vCPU-minutes."]}}